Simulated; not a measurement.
{"formula": "NbF5", "space_group": "Pmc2_1", "property": "refractive index and optical absorption", "method": {"name": "r²SCAN+rVV10 by independent particles, moved to HSE06's gap, without excitons, local fields, phonons or spin–orbit coupling", "program": "dft", "known_error": "In our tests on 54 crystals with direct gaps over 1.2 eV, it missed the refractive index measured below the gap by 3% on average, while Abbe numbers were about a quarter too high, and absorption near the edge was often only half the measured."}, "notes": ["Local fields would lower the index and the absorption most for light polarised perpendicular to its chains.", "The onsets share the error of HSE06's gap. We have no test on such crystals, and in our tests on other compounds of early transition metals HSE06 was usually wider than the measured gap, mostly an edge of absorption, by 0.4 to 1.0 eV.", "The remaining notes are on the crystal's structure and ground state.", "The gap of a halide in r²SCAN+rVV10 is typically 25 to 35% too narrow, by our tests."], "values": {"refractive_index_at_long_wavelengths": 1.52, "electronic_permittivity": 2.31, "refractive_index_at_589_nm": 1.53, "refractive_index_at_589_nm_by_polarisation": {"along a": 1.53, "along b": 1.53, "along c": 1.54}, "birefringence_at_long_wavelengths": 0.018, "birefringence_at_589_nm": 0.019, "abbe_number": 53, "onset_of_direct_absorption_at_1_per_μm_eV": 7.21, "onset_above_band_gap_eV": 0.08, "onset_of_direct_absorption_at_10_per_μm_eV": 7.78, "direct_absorption_at_589_nm_per_μm": 0, "efficiency_of_an_ideal_solar_cell_0.5_μm_thick_by_direct_absorption_percent": 0.0}, "structure": {"cell": {"a": 5.75, "b": 7.323, "c": 9.276}, "sites": [["Nb", "2a", 0, 0.0622, 0], ["Nb", "2b", 0.5, 0.4002, 0.1064], ["F", "2a", 0, 0.0842, 0.6638], ["F", "2a", 0, 0.2871, 0.9076], ["F", "2b", 0.5, 0.3048, 0.9202], ["F", "2b", 0.5, 0.368, 0.3044], ["F", "4c", 0.242, 0.0512, 0.4086], ["F", "4c", 0.2449, 0.2002, 0.1252], ["F", "4c", 0.2646, 0.4322, 0.591]], "relaxed_in": "r²SCAN+rVV10", "starting_structure": "a guess, made by putting other elements into another crystal's structure, and relaxing or resizing it with learned potentials"}, "ground_state": {"method": "r²SCAN+rVV10", "program": "dft", "energy_above_hull_meV_per_atom": 28, "magnetic_order": "none"}, "notes_on_the_results": {"notes": ["Every transition is moved up by 1.49 eV, which makes the least direct gap 7.19 eV, as in HSE06. The band gap in HSE06 is 7.13 eV, and without phonons nothing is absorbed between the two.", "The transition across r²SCAN+rVV10's least direct gap, at Γ, is weak: its Kane energy 2|p|²/m is 0.01 eV, as a mean over polarisations (0.00 along a, 0.00 along b and 0.04 along c). The first transition at that point whose mean Kane energy is 1 eV or more lies 0.86 eV higher.", "Some polarisation reaches 1 per μm at 7.19 eV, and at 7.40 eV all of them do, a spread of 0.21 eV. By axis, it is first reached at 7.29 eV along a, 7.40 eV along b and 7.19 eV along c.", "Up to 14 eV, the mean ε₂, smoothed by 0.1 eV, has peaks of 4.8 at 8.4 eV and 4.7 at 12.3 eV.", "The remaining notes are on the crystal's structure and ground state.", "The crystal's relaxation began in space group P2_1 with 24 atoms in the primitive cell, and ended within 0.03 Å of the higher symmetry of space group Pmc2_1.", "The crystal lies 28 meV per atom above another structure of this formula, one from the Materials Project in space group C2/m."]}, "run_times": {"this_property": ["HSE06 single point with band energies (24 atoms, 12 k-points, bands at 4 k-points): 23 s on 16 vCPUs (AMD EPYC).", "r²SCAN+rVV10 single point with independent-particle optics (24 atoms, 54 k-points, 202 bands, k·p interpolation between the k-points): 44 s on 16 vCPUs (AMD EPYC).", "r²SCAN+rVV10 single point with independent-particle optics (24 atoms, 54 k-points, 1 k-point for the optics, 74 empty bands): 26 s on 16 vCPUs (AMD EPYC).", "Together these used 25 vCPU-minutes."]}}